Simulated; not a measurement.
{"formula": "Ca2MgAu2Ga3", "space_group": "Cm", "property": "orbital make-up of the electronic states", "method": {"name": "r²SCAN, with Löwdin's projections of the states", "program": "our DFT code", "known_error": "In our tests on 61 crystals, our DFT code and VASP agreed within 0.05 eV on a centre and 1 point on a share nine times in ten, but another choice of orbitals often changes a share by 10 to 60% of itself, and typically moves a centre by 0.1 eV, or by 0.3 for an early metal's d and 0.7 for a metal's p."}, "notes": ["Our DFT code projects the states on free atoms' orbitals, made orthogonal by Löwdin's method, and our own script averages over energy, so counts and shares are approximate.", "A shell's centre is the mean energy of the middle 80% of its filled states, over all its element's atoms, and its marks are the means around their 10% and 90% points. Its count includes its share of the bonds, so a formally empty shell has one too.", "Energies are from the Fermi level, and states are counted down to −12 eV, or −17 for Ga 4s and Ga 4p. A shell may have gaps between its marks, so its centre is a mean and needn't be a level. Weight in a distant band can pull a mark far out, and the centre too.", "Densities of states are of both spins, and are converged to about 5%, except beside narrow peaks and in dips. Those at the Fermi level are averaged over about 0.1 eV, so beside a steep edge they take in its tail.", "The rest of the states lies in shells that aren't named, such as most elements' outer s, or in no orbital, as between the atoms. Most metals' empty p shells aren't projected on, so their neighbours' counts and shares take in part of that weight.", "The empty d shell of Ca is projected on for the shares, and not for the counts.", "The d shell of Ca is wide enough to take in part of the neighbours' states, so its weight at the Fermi level can be too high.", "These states are calculated without spin–orbit coupling, which would split Au 5d."], "structure": {"cell": {"a": 10.337, "b": 4.435, "c": 7.155, "beta": 92.19}, "sites": [["Ca", "2a", 0, 0, 0], ["Ca", "2a", 0.1573, 0, 0.5242], ["Mg", "2a", 0.4345, 0, 0.3197], ["Au", "2a", 0.2877, 0, -0.0012], ["Au", "2a", 0.8682, 0, 0.5328], ["Ga", "2a", 0.4484, 0, 0.7114], ["Ga", "2a", 0.7026, 0, 0.8282], ["Ga", "2a", 0.7175, 0, 0.2117]], "relaxed_in": "r²SCAN", "starting_structure": "a calculated one from the Open Quantum Materials Database"}, "values": {"filled_shells": {"Au 5d": {"electrons_per_atom": 9.6, "centre_eV": -5.21, "lower_mark_eV": -6.0, "upper_mark_eV": -4.2}, "Ga 4s": {"electrons_per_atom": 1.4, "centre_eV": -6.25, "lower_mark_eV": -8.9, "upper_mark_eV": -1.9}, "Ga 4p": {"electrons_per_atom": 2.8, "centre_eV": -2.67, "lower_mark_eV": -6.5, "upper_mark_eV": -0.4}}, "states_at_the_fermi_level_per_eV_per_atom": 0.41, "mean_states_per_eV_per_atom_in_ranges_from_the_fermi_level": {"−1.5 to 0 eV": 0.44, "−0.3 to 0 eV": 0.38, "0 to 0.3 eV": 0.38, "0 to 1.5 eV": 0.28}, "shares_at_the_fermi_level_percent": {"Ga 4p": 47, "Ca 3d": 25, "Au 5d": 5, "Ga 4s": 4, "the rest": 19}, "states_at_the_fermi_level_per_eV_per_atom_of_its_element": {"Ca 3d": 0.41, "Au 5d": 0.076, "Ga 4s": 0.045, "Ga 4p": 0.5}}, "ground_state": {"method": "r²SCAN", "program": "our DFT code", "energy_above_hull_meV_per_atom": 55, "magnetic_order": "none"}, "notes_on_the_results": {"notes": ["Within 1.5 eV of the Fermi level the density of states, per eV and atom and averaged over about 0.1 eV, is highest (0.51) at −0.80 eV. It stays above half of that from −1.68 to +0.68 eV, which reaches beyond those 1.5 eV. Within 1.5 eV of the Fermi level it is lowest (0.16) at +1.00 eV."]}, "run_times": {"this_property": ["Our DFT code, r²SCAN single point with density of states, 2 runs (8 atoms, 405 k-points, 2,304-point k-mesh for the density of states): 67 to 68 s each on 16 vCPUs (AMD EPYC).", "Of these, the runs added for the analysis of the shells (methods run: r²SCAN) used 18 vCPU-minutes.", "Of these, the runs added for the analysis of the Fermi level (methods run: r²SCAN) used 18 vCPU-minutes.", "A calculation may also rest on runs that weren't added for it."]}}